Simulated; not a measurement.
{"material": "amorphous SiO₂/largely crystalline HfO₂ with an oxide layer of 75% Ba and 25% B", "family": "dipole layers between amorphous silica and largely crystalline hafnia", "design": {"dopant": "B", "codopant": "Ba", "share": 75}, "added_cations_1e14_per_cm2": {"B": 1.81, "Ba": 5.44}, "method": "Learned potentials made this structure. NEP89 quenched the two films, and PET-MAD relaxed them, and then, with every mass set to 25 u, melted the middle of the stack at 5000 K, held it at 3200 K for 4.5 ps, cooled it to 1400 K in 9 ps and then to 100 K, and relaxed it. r²SCAN at 500 eV (PAW, Γ point, dipole correction) then relaxed it for up to 12 steps, towards 0.12 eV/Å. Atoms tagged 0 stayed where the potentials put them, and those tagged 2 moved as one body. The undoped stacks' and crystalline oxides' values were calculated beforehand in the DFT code, with the same PAW files. A threshold shift is the vacuum step of a blank, which is the same stack with a layer of HfO₂, less this stack's.", "check_against_measurements": "This method missed its check: for six elements, differences between mean shifts were 0.32 V off, where 0.25 was allowed and predicting no change gives 0.44. That supports a large change's direction, and not its size. The other quantities are unchecked. No measured shift was compared for B. No measured shift was compared for Ba.", "limits": "There is no silicon channel, gate metal or fixed charge, and the layer was put at the interface by hand. The potentials have no explicit long-range electrostatics. PET-MAD's energies favour large dipoles more than r²SCAN's do, so it probably exaggerates differences between layers. The slab's free faces can set its gap. The melt's height is fixed by an assumed volume for each oxide, which the added thickness mostly repeats.", "note": "This is one small glass. Its step scatters from glass to glass by 0.6 to 1.2 V, depending on the layer, so only the mean of many is a prediction. A state's shares are as the DFT code divides it among the atoms, and another division would give other shares.", "zero_of_the_shifts": "The blank only adds HfO₂ to HfO₂, which should shift nothing, yet its vacuum step lies 0.26 ± 0.05 V from that of the stack with no layer, for an unknown cause. So the zero of these shifts is unsure by about that much, and those from the blank were mostly more negative than the measured ones.", "threshold_shift_of_all_cells_V": {"mean": -1.201, "standard_error": 0.093, "cells": 127, "mean_from_the_stack_with_no_layer": -0.94}, "r2SCAN": {"vacuum_step_hafnia_less_silica_eV": -1.056, "slab_gap_eV": 3.982, "highest_filled_state_shares": {"O": 0.93, "Si": 0.0, "Hf": 0.02, "B": 0.0, "Ba": 0.05}, "lowest_empty_state_shares": {"O": 0.48, "Si": 0.02, "Hf": 0.09, "B": 0.0, "Ba": 0.4}, "threshold_shift_V": -0.64, "largest_force_left_eV_per_angstrom": 0.08, "dopants": {"B": {"effective_coordination_number": 2.99, "oxygen_bond_angstrom": 1.377, "share_of_its_oxygens_on_Si": 0.0, "share_of_its_oxygens_on_Hf": 0.83}, "Ba": {"effective_coordination_number": 4.92, "oxygen_bond_angstrom": 2.653, "share_of_its_oxygens_on_Si": 0.35, "share_of_its_oxygens_on_Hf": 0.65}}, "Si_O_Si_bridges": 46, "oxygens_on_one_Si": 4, "O_O_bonds": 0}, "structure_from_the_learned_potentials": {"cell_angstrom": [10.5, 10.5, 30.0], "elements": "O O O O O Si Si O O O O O O O Si O O Si O O O Si Si Si Si O O Si O O O Si O Si O O O O O O O Si O O O Si O Si O O Si Si O O Si O Si O O Si Si O O O Si O Si O O Si O Si O O O O Hf Hf O Hf Hf O O O O O O O O Hf O O Hf Hf O Hf O Hf Hf O O O Hf O Hf Hf O Hf O Hf O O O O Hf O Hf Hf O Hf O Hf O Hf O O O O O O O O O O O O O O O Hf Hf Hf O O O O B O Ba O Ba O Ba O Ba O Ba Ba B O O", "tags": "00010000110000011110000101110100111110010010011010111110110100111001111021121221221111122221212221111121122211212212122211121112221211222121211211111111111111111", "positions_angstrom": [[8.595, 2.858, 5.463], [7.49, 2.323, 7.773], [4.572, 2.184, 8.057], [3.863, 6.769, 12.462], [8.938, 7.068, 8.714], [7.246, 3.088, 6.364], [4.482, 1.883, 6.468], [7.182, 4.684, 6.647], [7.97, 2.944, 11.844], [4.5, 0.2, 9.794], [0.291, 10.341, 8.128], [3.583, 8.041, 6.011], [9.866, 8.601, 6.421], [5.073, 6.066, 6.575], [10.054, 2.414, 6.065], [10.075, 4.331, 11.82], [2.057, 4.953, 12.256], [4.817, 1.749, 9.612], [3.958, 2.444, 10.825], [5.875, 2.416, 5.784], [7.478, 7.368, 6.613], [3.532, 6.531, 6.615], [8.811, 2.454, 8.695], [4.377, 8.289, 12.149], [6.568, 6.095, 7.15], [8.809, 3.807, 9.527], [2.026, 9.836, 10.58], [4.436, 2.707, 12.387], [2.935, 6.519, 8.136], [3.531, 5.161, 10.164], [10.207, 0.818, 5.727], [3.209, 9.513, 6.599], [4.667, 4.326, 12.422], [10.2, 7.893, 13.175], [0.766, 9.126, 13.041], [3.622, 2.286, 13.675], [9.048, 1.174, 9.622], [2.65, 5.409, 5.801], [6.499, 6.269, 8.771], [6.377, 1.923, 10.058], [4.184, 0.282, 6.223], [2.167, 3.931, 6.342], [0.992, 5.583, 9.91], [8.343, 9.506, 8.24], [10.048, 2.59, 7.675], [7.694, 6.761, 9.775], [5.829, 1.835, 12.606], [9.527, 10.202, 9.137], [7.946, 5.651, 10.954], [0.786, 3.398, 5.639], [3.576, 5.338, 11.782], [1.838, 10.042, 12.197], [9.594, 9.415, 10.549], [4.146, 8.316, 10.525], [0.709, 5.435, 11.51], [2.064, 4.099, 7.977], [3.409, 9.525, 9.757], [3.246, 9.377, 12.817], [1.741, 9.798, 6.003], [8.652, 4.188, 11.071], [8.673, 8.107, 7.445], [3.147, 9.31, 8.201], [0.143, 6.835, 12.043], [5.711, 8.743, 12.825], [8.222, 9.187, 11.453], [3.262, 2.797, 5.938], [2.335, 5.307, 9.048], [7.344, 8.128, 10.587], [7.602, 0.168, 11.751], [7.032, 1.663, 11.517], [8.736, 8.552, 12.857], [0.245, 10.005, 6.537], [3.991, 2.711, 24.47], [5.228, 2.677, 20.889], [2.32, 8.304, 19.464], [1.549, 2.71, 24.531], [0.944, 9.752, 19.188], [2.698, 4.46, 24.105], [9.199, 7.959, 22.516], [1.212, 6.428, 19.095], [0.11, 6.209, 23.006], [9.239, 9.715, 24.467], [5.267, 6.211, 20.896], [5.204, 4.679, 18.632], [10.31, 1.554, 15.033], [10.343, 8.022, 18.806], [5.12, 0.63, 18.673], [9.239, 2.714, 24.469], [6.797, 2.712, 24.524], [2.698, 0.959, 24.104], [6.478, 0.962, 22.706], [10.394, 6.253, 20.771], [7.944, 4.461, 24.098], [4.246, 4.454, 20.364], [1.549, 9.708, 24.529], [0.112, 2.711, 23.0], [9.201, 0.968, 22.513], [1.536, 2.067, 14.333], [4.111, 1.046, 20.322], [4.8, 9.682, 20.893], [1.314, 10.097, 17.194], [1.519, 1.05, 12.547], [2.698, 7.958, 24.106], [8.027, 2.732, 20.12], [1.15, 2.515, 19.213], [5.36, 6.212, 22.996], [6.474, 4.462, 22.707], [7.945, 7.961, 24.098], [0.324, 4.398, 18.896], [8.933, 1.011, 20.47], [3.951, 0.962, 22.519], [6.293, 6.371, 16.663], [6.798, 6.212, 24.522], [3.991, 9.714, 24.476], [8.888, 8.002, 20.265], [3.95, 7.966, 22.52], [4.04, 7.812, 20.388], [7.948, 0.962, 24.096], [1.226, 0.961, 22.715], [0.114, 9.709, 23.0], [1.633, 6.228, 17.183], [9.1, 4.535, 20.197], [2.182, 0.647, 19.915], [5.36, 2.711, 22.997], [7.885, 6.222, 20.447], [2.564, 0.656, 15.517], [10.47, 2.687, 20.898], [1.224, 4.462, 22.719], [1.551, 6.209, 24.537], [3.994, 6.212, 24.473], [10.185, 0.975, 18.891], [6.799, 9.712, 24.524], [5.935, 8.754, 16.411], [5.212, 7.854, 18.826], [9.196, 4.467, 22.514], [3.947, 4.466, 22.516], [9.239, 6.211, 24.478], [7.783, 7.945, 18.517], [1.226, 7.956, 22.718], [6.462, 9.561, 18.281], [5.36, 9.712, 23.001], [6.649, 6.217, 18.677], [2.849, 5.928, 20.105], [6.476, 7.963, 22.708], [10.252, 7.366, 14.678], [2.976, 3.021, 19.75], [1.898, 0.772, 16.716], [8.162, 4.822, 18.357], [6.738, 2.649, 17.963], [7.429, 0.35, 17.165], [3.625, 4.778, 16.171], [7.758, 9.92, 20.07], [2.15, 8.238, 15.472], [1.818, 1.968, 17.356], [5.164, 10.476, 14.518], [1.561, 3.922, 14.976], [10.118, 4.983, 16.044], [9.304, 10.01, 15.823], [5.528, 7.433, 16.192], [10.276, 9.686, 20.881], [4.356, 7.183, 15.555]]}, "structure_after_r2SCAN": {"cell_angstrom": [10.5, 10.5, 30.0], "elements": "O O O O O Si Si O O O O O O O Si O O Si O O O Si Si Si Si O O Si O O O Si O Si O O O O O O O Si O O O Si O Si O O Si Si O O Si O Si O O Si Si O O O Si O Si O O Si O Si O O O O Hf Hf O Hf Hf O O O O O O O O Hf O O Hf Hf O Hf O Hf Hf O O O Hf O Hf Hf O Hf O Hf O O O O Hf O Hf Hf O Hf O Hf O Hf O O O O O O O O O O O O O O O Hf Hf Hf O O O O B O Ba O Ba O Ba O Ba O Ba Ba B O O", "tags": "00010000110000011110000101110100111110010010011010111110110100111001111021121221221111122221212221111121122211212212122211121112221211222121211211111111111111111", "positions_angstrom": [[8.595, 2.858, 5.463], [7.49, 2.323, 7.773], [4.572, 2.184, 8.057], [4.137, 6.73, 12.369], [8.938, 7.068, 8.714], [7.246, 3.088, 6.364], [4.482, 1.883, 6.468], [7.182, 4.684, 6.647], [7.928, 2.981, 11.893], [4.551, 0.192, 9.781], [0.291, 10.341, 8.128], [3.583, 8.041, 6.011], [9.866, 8.601, 6.421], [5.073, 6.066, 6.575], [10.054, 2.414, 6.065], [10.085, 4.331, 11.774], [1.958, 5.371, 12.299], [4.779, 1.761, 9.627], [3.864, 2.364, 10.859], [5.875, 2.416, 5.784], [7.478, 7.368, 6.613], [3.532, 6.531, 6.615], [8.811, 2.454, 8.695], [4.558, 8.265, 12.051], [6.568, 6.095, 7.15], [8.791, 3.796, 9.537], [2.097, 9.682, 10.532], [4.278, 2.594, 12.45], [2.935, 6.519, 8.136], [3.47, 5.095, 10.205], [10.207, 0.818, 5.727], [3.209, 9.513, 6.599], [4.385, 4.219, 12.549], [10.14, 7.835, 13.035], [0.918, 8.838, 12.932], [3.528, 2.102, 13.761], [9.042, 1.174, 9.61], [2.65, 5.409, 5.801], [6.499, 6.269, 8.771], [6.317, 2.035, 10.094], [4.184, 0.282, 6.223], [2.167, 3.931, 6.342], [0.964, 5.593, 9.843], [8.343, 9.506, 8.24], [10.048, 2.59, 7.675], [7.696, 6.765, 9.778], [5.755, 1.852, 12.642], [9.527, 10.202, 9.137], [7.898, 5.633, 10.944], [0.786, 3.398, 5.639], [3.526, 5.367, 11.811], [1.923, 9.858, 12.144], [9.574, 9.448, 10.562], [4.32, 8.289, 10.431], [0.609, 5.534, 11.422], [2.064, 4.099, 7.977], [3.5, 9.482, 9.731], [3.378, 9.28, 12.722], [1.741, 9.798, 6.003], [8.63, 4.189, 11.075], [8.673, 8.107, 7.445], [3.147, 9.31, 8.201], [-0.196, 6.874, 11.759], [5.871, 8.767, 12.742], [8.181, 9.244, 11.458], [3.262, 2.797, 5.938], [2.335, 5.307, 9.048], [7.366, 8.134, 10.586], [7.55, 0.229, 11.702], [6.959, 1.72, 11.548], [8.755, 8.688, 12.879], [0.245, 10.005, 6.537], [3.87, 2.147, 24.162], [5.081, 2.112, 20.572], [2.17, 7.75, 19.245], [1.429, 2.146, 24.223], [0.832, 9.192, 18.921], [2.578, 3.896, 23.797], [9.078, 7.395, 22.209], [1.093, 5.898, 18.81], [-0.01, 5.645, 22.699], [9.119, 9.15, 24.159], [5.157, 5.644, 20.58], [5.085, 4.134, 18.334], [10.136, 1.003, 14.878], [10.191, 7.484, 18.504], [4.894, 0.08, 18.342], [9.118, 2.15, 24.161], [6.677, 2.148, 24.216], [2.577, 0.395, 23.796], [6.358, 0.398, 22.398], [10.277, 5.71, 20.48], [7.824, 3.897, 23.79], [4.106, 3.89, 20.052], [1.428, 9.144, 24.222], [-0.009, 2.147, 22.693], [9.081, 0.404, 22.205], [1.355, 1.638, 14.352], [3.955, 0.493, 20.018], [4.69, 9.124, 20.564], [1.321, 9.509, 16.97], [1.502, 0.84, 12.488], [2.577, 7.394, 23.799], [7.916, 2.194, 19.851], [1.011, 1.969, 18.852], [5.239, 5.648, 22.689], [6.354, 3.898, 22.399], [7.825, 7.396, 23.791], [0.213, 3.865, 18.592], [8.827, 0.468, 20.165], [3.83, 0.398, 22.211], [6.328, 5.856, 16.408], [6.678, 5.648, 24.214], [3.871, 9.15, 24.168], [8.76, 7.463, 19.979], [3.829, 7.402, 22.212], [3.912, 7.242, 20.095], [7.827, 0.398, 23.788], [1.106, 0.396, 22.407], [-0.007, 9.145, 22.692], [1.508, 5.766, 16.91], [8.999, 3.988, 19.898], [2.019, 0.137, 19.624], [5.24, 2.147, 22.69], [7.779, 5.672, 20.163], [2.538, 0.045, 15.256], [10.38, 2.12, 20.569], [1.104, 3.898, 22.411], [1.43, 5.645, 24.229], [3.873, 5.648, 24.165], [10.049, 0.4, 18.541], [6.678, 9.148, 24.217], [5.695, 8.185, 16.147], [5.04, 7.276, 18.507], [9.075, 3.903, 22.206], [3.826, 3.901, 22.209], [9.119, 5.647, 24.17], [7.615, 7.437, 18.274], [1.106, 7.392, 22.41], [6.245, 9.009, 18.007], [5.239, 9.148, 22.693], [6.524, 5.67, 18.424], [2.73, 5.374, 19.81], [6.355, 7.398, 22.4], [10.189, 7.146, 14.469], [2.849, 2.484, 19.349], [1.874, 0.161, 16.443], [8.047, 4.274, 18.079], [6.59, 2.114, 17.724], [7.129, -0.187, 16.815], [3.433, 4.175, 15.93], [7.61, 9.433, 19.751], [2.259, 7.738, 15.174], [1.692, 1.424, 16.951], [5.222, 10.32, 14.57], [1.229, 3.526, 14.792], [9.845, 4.762, 15.769], [9.222, 9.466, 15.805], [5.447, 6.822, 15.927], [10.134, 9.14, 20.586], [4.314, 6.43, 15.301]]}, "run_times": ["melt and quench of 2 cells with the learned potential PET-MAD, 64 runs (161 atoms): 2,412 to 5,776 s each on 4 vCPUs (AMD EPYC, Intel Xeon).", "r²SCAN relaxation, 127 runs (161 atoms): 145 to 1,361 s each on 16 vCPUs (AMD EPYC, Intel Xeon).", "HSE06 single point, 4 runs (161 atoms): 415 to 1,049 s each on 16 vCPUs (AMD EPYC, Intel Xeon)."]}